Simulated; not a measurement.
{"formula": "BaSe", "space_group": "Fm-3m", "property": "an insulator's band gap by Slater's half-occupation idea, a semilocal stand-in for GW", "method": {"name": "the DFT-1/2 method, starting from the crystal as relaxed in r²SCAN+rVV10", "program": "VASP 6.6.1; Quantum ESPRESSO 7.5 for the free atoms' tabulated potentials", "run_in": "PBEsol-1/2", "in_general": "Ferreira, Marques and Teles's method (2008) adds to PBEsol the change in an atom's potential on losing half an electron, cut off to give the widest gap. It is self-consistent, without spin–orbit coupling. Against Tran and Blaha's measured gaps (2017), ours average 0.3 eV too wide for 32 semiconductors (at worst 1.0), and too narrow for five wide-gap oxides (0.5), seven wide-gap halides (1.0), and copper(I) oxide and halides (0.9). Quantum ESPRESSO's atomic code gives that change in the potential, and VASP the levels. Our own scripts trim the change, add it to the PAW data, choose the shells and radii, and find the band edges.", "caveats": ["Its base functional and its rule for d shells were kept here partly because the alternatives overshot measured gaps further, and this crystal may have been among those compared."]}, "structure": {"cell": {"a": 6.608}, "sites": [["Ba", "4a", 0, 0, 0], ["Se", "4b", 0.5, 0.5, 0.5]], "relaxed_in": "r²SCAN+rVV10", "starting_structure": "a measured one from the Crystallography Open Database"}, "values": {"band_gap_in_PBEsol-1/2_in_eV": 3.68, "excess_of_the_least_direct_gap_over_the_band_gap_in_PBEsol-1/2_in_eV": 0.1}, "notes_on_the_results": {"notes": ["Band gap in PBEsol-1/2, by VASP, on the structure that r²SCAN+rVV10 gave: 3.68 eV, indirect, from Γ to X. The least direct gap is 3.78 eV, at X.", "In plain PBEsol, the valence top's projection on the atoms' orbitals is 95% Se p. Half an electron was taken from Se 4p.", "The radius was scanned on a coarser k-mesh, where plain PBEsol gives a gap of 1.86 eV. With Se 4p's potential cut off at 1.94, 2.27 and 2.66 Å, the gap is 3.52, 3.67 and 3.37 eV, so 2.21 Å was taken, at the peak of a curve through those.", "With the correction, the projection is 95% Se p at the valence top, and 81% Ba d and 19% Se d at the conduction bottom.", "Band gap in r²SCAN+rVV10 itself, by our DFT code in the ground state: 2.31 eV, indirect, from Γ to X."]}, "run_times": {"this_calculation": ["VASP, PBEsol-1/2 ground state and band-edge search, with the coarser runs that choose the correction (2 atoms, 5×5×5 k-mesh): 36 s on 16 vCPUs (AMD EPYC)."]}}